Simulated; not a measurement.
{"formula": "C4H14CdCl4N2", "space_group": "P2_1/c", "property": "Seebeck coefficient against doping and temperature", "of": {"carriers": "electrons"}, "method": {"name": "Boltzmann equation at a constant relaxation time, on r²SCAN's bands with spin–orbit coupling and without rVV10", "program": "The DFT code and BoltzTraP2 26.3.1", "known_error": "In our only tests with gaps over 1 eV in r²SCAN, on three oxides and TiCoSb, whose gaps reach 2.2 eV, it fell short of all 14 measured coefficients, typically by a third. Our checks add no k-points between the lines that a note describes, so a value can occasionally be off by several times what they show, above all where many bands cross near an edge, as in a supercell."}, "notes": ["Each mass is that of one parabolic band with as many electrons and the same conductivity or Seebeck coefficient.", "While one sign of carrier conducts, the coefficient depends on how the relaxation time changes with energy, and not on its length. The second set of values has scattering in proportion to the density of states, which in doped crystals missed measurements by more, nearly always falling short, and sometimes had the wrong sign.", "The highest power factor is sought among the dopings of 10¹⁷ to 10²¹ per cm³ that give the coefficient the carriers' own sign, and leave the Fermi level within 0.5 eV of the gap.", "Doping only moves the Fermi level in the static crystal's bands, which is crude at 10²¹ per cm³. Phonon drag and polarons are left out, and whether the crystal can be so doped or so heated isn't calculated.", "The remaining notes are on the crystal's structure and ground state.", "The gap in r²SCAN+rVV10 is typically 20 to 30% too narrow, by our tests."], "caution": "Some of these results are doubtful; see the notes after them.", "structure": {"cell": {"a": 9.315, "b": 7.538, "c": 7.639, "beta": 102.44}, "sites": [["N", "4e", 0.2275, 0.0337, 0.567], ["H", "4e", 0.1587, 0.4626, 0.1552], ["H", "4e", 0.1696, -0.0228, 0.4502], ["H", "4e", 0.2512, 0.165, 0.5439], ["H", "4e", 0.3197, 0.7051, 0.168], ["H", "4e", 0.4135, 0.5145, 0.2701], ["H", "4e", 0.4041, 0.6405, 0.8864], ["H", "4e", 0.4532, 0.1864, 0.4281], ["Cd", "2a", 0, 0, 0], ["C", "4e", 0.3608, 0.5746, 0.1426], ["C", "4e", 0.4637, 0.5877, 0.0149], ["Cl", "4e", 0.0361, 0.7384, 0.7678], ["Cl", "4e", 0.2735, 0.0519, 0.0604]], "relaxed_in": "r²SCAN+rVV10", "starting_structure": "a measured one from the Crystallography Open Database"}, "values": {"net_doping_per_cm3": [1e+18, 1e+19, 1e+20, 1e+21], "seebeck_coefficient_microvolt_per_K": {"300 K": [-488, -293, -123, -22], "600 K": [-578, -380, -191, -41], "900 K": [-623, -425, -231, -59]}, "seebeck_coefficient_with_scattering_by_density_of_states_microvolt_per_K": {"300 K": [-435, -241, -86, -22], "600 K": [-536, -340, -162, -39], "900 K": [-595, -397, -210, -54]}, "seebeck_coefficient_by_axis_microvolt_per_K": {"best conducting": {"300 K": [-491, -296, -126, -22], "600 K": [-581, -384, -194, -42], "900 K": [-626, -428, -233, -58]}, "second": {"300 K": [-492, -298, -128, -22], "600 K": [-584, -386, -196, -42], "900 K": [-628, -430, -235, -61]}, "third": {"300 K": [-457, -260, -77, -2], "600 K": [-521, -323, -128, -8], "900 K": [-557, -359, -162, -17]}}, "conductivity_over_relaxation_time_1e18_per_ohm_m_s": {"300 K": [0.034, 0.34, 3.3, 30], "600 K": [0.033, 0.33, 3.2, 29], "900 K": [0.032, 0.32, 3.1, 29]}, "conductivity_over_relaxation_time_by_axis_1e18_per_ohm_m_s": {"best conducting": {"300 K": [0.047, 0.47, 4.7, 44], "600 K": [0.046, 0.46, 4.6, 44], "900 K": [0.046, 0.46, 4.5, 44]}, "second": {"300 K": [0.044, 0.44, 4.4, 43], "600 K": [0.044, 0.44, 4.4, 43], "900 K": [0.044, 0.44, 4.4, 42]}, "third": {"300 K": [0.011, 0.11, 0.82, 1.5], "600 K": [0.0076, 0.074, 0.6, 1.5], "900 K": [0.0055, 0.054, 0.46, 1.5]}}, "fermi_level_above_the_conduction_band_bottom_eV": {"300 K": [-0.08, -0.02, 0.07, 0.4], "600 K": [-0.22, -0.1, 0.04, 0.4], "900 K": [-0.38, -0.19, 0.0, 0.39]}, "conductivity_mass_in_electron_masses": {"300 K": [0.82, 0.83, 0.86, 0.95], "600 K": [0.86, 0.87, 0.88, 0.96], "900 K": [0.89, 0.89, 0.9, 0.97]}, "seebeck_mass_in_electron_masses": {"300 K": [0.96, 0.96, 1.0, 0.72], "600 K": [0.96, 0.96, 0.95, 0.69], "900 K": [0.91, 0.91, 0.89, 0.66]}, "highest_power_factor_over_relaxation_time_1e10_W_per_m_K2_s": {"300 K": 5.0, "600 K": 12, "900 K": 19}, "doping_at_that_power_factor_per_cm3": {"300 K": 1e+20, "600 K": 2e+20, "900 K": 2e+20}, "seebeck_coefficient_at_that_power_factor_microvolt_per_K": {"300 K": -126, "600 K": -153, "900 K": -160}, "gap_of_these_bands_eV": 4.14}, "ground_state": {"method": "r²SCAN+rVV10", "program": "dft", "energy_above_hull_meV_per_atom": 48, "magnetic_order": "none"}, "notes_on_the_results": {"notes": ["The bands have a gap of 4.14 eV, against a gap of 4.15 eV without spin–orbit coupling.", "Within 0.3 eV of their bottom, the conduction bands have minima at Γ (one valley).", "The sums count the calculated bands' states within 1.2 eV of the band edges, with BoltzTraP2's limit on the Fermi function's argument (fd._FD_XMAX) set to 60. For the second set, our script finds the mean squared velocity at each energy in bins of 0.005 meV, on up to eight randomly shifted k-meshes.", "BoltzTraP2 interpolated the bands from 734 k-points that symmetry leaves distinct, and misses further points near the edges by about 1 meV. The crystal's lattice planes lie up to 9.1 Å apart, so each k-point near a band edge was put on a line of 16 across the zone, at right angles to those planes. As a check, the sums were repeated with lines of half as many, and with a Fourier series that is smoother from one line to the next, each time with other random shifts. That changes the given tables of Seebeck coefficients and conductivities by 1% or less, with a coefficient's size taken as at least 86 μV/K and at most 500.", "The values without an axis are for grains of all orientations side by side. In so low a symmetry the axes are the conductivity's principal ones, which are found anew at each doping and temperature. It can conduct under 5% as well along the third as it does at best, so the coefficient there is of little use."]}, "run_times": {"this_property": ["r²SCAN single point, 2 runs (50 atoms): 8 s (3×3×3 k-mesh) and 12 s (80 k-points) on 16 vCPUs (AMD EPYC).", "r²SCAN single point with band energies, 2 runs (50 atoms, 3×3×3 k-mesh): 14 s (bands at 35 k-points) and 20 s (bands at 73 k-points) on 16 vCPUs (AMD EPYC).", "r²SCAN+SOC single point with band energies, 3 runs (50 atoms, 3×3×3 k-mesh): from 19 s (bands at 20 k-points) to 4.3 min (bands at 136 k-points) on 16 vCPUs, summing to 5.5 min.", "r²SCAN+SOC single point with band energies, 3 runs (50 atoms, 3×3×3 k-mesh): from 4.5 min to 5.7 min (both of those: bands at 195 k-points) on 16 vCPUs (Intel Xeon), summing to 15 min.", "BoltzTraP2, band interpolation and Boltzmann transport, 3 runs (50 atoms, 19 bands): from 19 s (372 irreducible k-points) to 31 s (734 irreducible k-points) on 4 vCPUs, summing to 71 s.", "BoltzTraP2, band interpolation and search for valleys (50 atoms, 19 bands, 156 irreducible k-points): 3 s on 4 vCPUs (AMD EPYC).", "Together these used 5.8 vCPU-hours."]}}